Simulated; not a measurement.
{"property": "formation energy and charge levels of a defect in a 2D semiconductor or insulator", "host": "monolayer SnO (litharge type)", "formula": "SnO", "defect": "Bi on a site of Sn", "symbol": "Bi_Sn", "series": ["Atoms on a site of Sn, in monolayer SnO, with what is put in changing", "Monolayers with Bi on the site of a cation, with the host changing"], "method": "Plane-wave PAW DFT in our DFT code, on a free-standing monolayer that repeats only in its plane, with no symmetry and no vibrations. r²SCAN+rVV10 made 77 rough relaxations in a cell of 64 sites at one k-point, from different sites, remade bonds, random moves and net spins, and from the lowest neutral shapes among 120 relaxations in a learned potential. The search had no starts from the learned potential PET-MAD. In 3,051 other cases its starts gave a neutral form over 0.1 eV (4% of a typical gap) below the other first starts' in 1.0%, and such a form of another defect in 2.4%. That test covered only neutral states. r²SCAN+rVV10 relaxed the lowest few at each charge in the main cell of 100 sites at Γ, and HSE06, which has no dispersion here, relaxed the lowest few of those, and each charge's shape at the next. r²SCAN+rVV10 also tried HSE06's lowest. rev-vdW-DF2 relaxed only r²SCAN+rVV10's lowest, or failing that HSE06's. Each of these three functionals has its own lattice, which is held. Forces were brought under 0.025 eV/Å. The charges from −2 to +2 were tried. The screened hybrid is a single point on HSE06's structure. It is r²SCAN with a share of exact exchange that follows the sheet's calculated screening, from 21% at short range to 100% at long range. Spin–orbit coupling is only in the values that name it, which are single points with any moment along the normal. Each listed charge's lowest state in the main cell was tested by our DFT code's search for lower electronic states. A charged cell is corrected to a lone defect by our own form of the dielectric-slab correction (after Komsa and others, Phys. Rev. X 4, 031044), with r²SCAN+rVV10's static polarisabilities and the far atoms' potentials. VASP 6.6.1 repeated r²SCAN+rVV10's structures as single points.", "lab_check_and_known_error": "This kind missed its lab check for levels, sites and ionisation energies, and passed it for the type of doping. The levels were measured by tunnelling in Mo and W dichalcogenides on substrates, while these sheets are free, and are themselves uncertain by 0.1 to 0.35 eV. With spin–orbit shifts added, HSE06's one-electron levels missed 21 measured depths by 0.30 eV on average (14% of the gap, against a mark of 10%), mostly by being shallower, and ordered 87% of clearly different pairs rightly. Its charge transition levels missed 12 by 0.29 eV (15%), the screened hybrid's by 0.27 (14%), and both ordered only 55% rightly. HSE06 had the measured type of doping in 24 of 26 cases, and the site, shape or spin in 10 of 14, some of them measured on thicker crystals, and two hosts' ionisation energies missed by 3% on average. Before doubtful measurements were set aside those were 25 of 29, 10 of 15 and, for three hosts, 6%. No formation energy was checked against a measurement. In r²SCAN+rVV10, and mostly in Mo and W dichalcogenides, a cell about twice as large moved formation energies and levels by 0.02 eV on average (under 1% of the mean energy or gap), though a shallow carrier's can move by 0.2. In that functional VASP repeated 49 formation energies to 0.02 eV on average (0.7% of their mean size), and 99 levels to under 0.01 eV (0.3% of the gap). In 59 cases from across this kind, a search with three times the starts found an HSE06 state that was over 0.1 eV lower (4% of a typical gap) at 10 of 195 charges, by up to 0.85 eV, though at none in a Mo or W dichalcogenide.", "definitions": "A defect counts as named while its guests stay near their sites and no other atom leaves its own by most of a bond. Other defects of the same atoms, such as swaps, weren't searched in full. Charge transition levels are thermodynamic, between the lowest shapes and spins found at each charge, and include the weakly screened energy of charging a sheet in vacuum. Of the band gaps, only the screened hybrid's and G₀W₀'s have that energy too, so a level just beyond another method's edge (a negative depth) can be inside a free sheet's gap. The screened hybrid's depths can be a few tenths of an eV too large, as its gap is mostly wider than G₀W₀'s and lacks spin–orbit coupling. A substrate or a dielectric would narrow the gap, and make donors and acceptors shallower. A carrier spreads over the cell if its mean weight on the outer half of the atoms is over 60% of that on all. A charge that is only such a carrier isn't counted, and a method that doesn't hold a charge has no value for its levels. A defect that is positive at mid-gap acts as a donor, and one that is negative as an acceptor, while a neutral one may still be a deep trap. There two charges are given where a level lies within 0.1 eV, and a neutral defect's spread carrier counts as given up. The screening length is 2π times the in-plane polarisability. One-electron levels are Kohn–Sham eigenvalues above that method's valence band, aligned by the far atoms with no charge correction. They're among the ten bands on either side of the last filled one, less those that spread over the cell. Without spin or spin–orbit coupling each holds two electrons. HSE06's solid reservoirs have r²SCAN+rVV10's cells, which are scaled to its own minimum unless they hold layers, chains or molecules. In a limit that is rich in one of the host's elements, the monolayer sets the other's, and no further compound is considered. A method in which the monolayer is unstable against its elements has no such limits. Heights count from the bent sheet, and nearest atoms are in Å from the defect's middle, with z along the normal. Moments are Hirshfeld's. A small v is a vacancy.", "notes": ["The defects' structures include a slight distortion of the whole sheet.", "Bi_Sn(-2) has another spin within 0.05 eV in HSE06, so its spin is undecided.", "At the charge +2, r²SCAN+rVV10 didn't hold a further hole at the defect.", "The charge -3 wasn't tried, and may be stable too.", "In HSE06 the charge -2 isn't listed as stable, since it's the lowest only at Fermi levels where the perfect sheet itself traps carriers, or within 0.05 eV of those."], "host_values": {"lattice_constants_Å": {"HSE06": [3.778], "r²SCAN+rVV10": [3.755], "rev-vdW-DF2": [3.815]}, "bonds_in_HSE06_Å": {"Sn–O": [2.22]}, "band_gap_eV": {"HSE06": 3.99, "screened hybrid": 5.62, "r²SCAN+rVV10": 3.42, "rev-vdW-DF2": 3.05, "r²SCAN+rVV10 with spin–orbit coupling": 3.41, "G₀W₀ from r²SCAN, on HSE06's structure": 5.5}, "valence_band_from_the_vacuum_eV": {"HSE06": -6.1, "screened hybrid": -7.05, "r²SCAN+rVV10": -5.85, "rev-vdW-DF2": -5.58, "r²SCAN+rVV10 with spin–orbit coupling": -5.86}, "static_screening_length_in_r²SCAN+rVV10_Å": 35.6, "carriers_trapped_by_the_perfect_sheet": {"about": "In the same cells and methods, the sheet with no defect was searched for a pair of holes or of electrons that traps itself, from joined atoms and broken bonds, and in HSE06 for a single carrier, from a few distortions. A positive depth means that they are lower trapped than in the band, and a negative one that the state is metastable. No barrier to trapping was calculated, and none of this was checked against a measurement.", "states": [{"carriers": "an electron", "structure_in_HSE06": "Of the host's atoms, these have drawn apart: O–Sn from 2.22 to 3.40 Å (×2). The sheet bends by 0.2 Å across the cell. The largest moment is 0.62 μB, on Sn.", "transition": "(0/-1)", "below_the_conduction_band_eV": {"HSE06": 0.28, "screened hybrid": 0.99}}, {"carriers": "two electrons", "structure_in_HSE06": "Of the host's atoms, these have drawn together: Sn–Sn from 3.78 to 2.96 Å. Of the host's atoms, these have drawn apart: O–Sn from 2.22 to 3.37 Å (×2) and O–Sn from 2.22 to 3.41 Å (×2). The sheet bends by 0.2 Å across the cell.", "transition": "(0/-2)", "below_the_conduction_band_eV": {"HSE06": 0.14, "screened hybrid": 0.84, "r²SCAN+rVV10": -0.21}}, {"carriers": "a hole", "structure_in_HSE06": "No bond is made or broken. The largest moment is 0.52 μB, on Sn.", "transition": "(+1/0)", "above_the_valence_band_eV": {"HSE06": 0.01, "screened hybrid": 0.78}}, {"carriers": "two holes", "structure_in_HSE06": "One O lies 0.25 Å from the sheet's middle plane, with 1 O at 1.45 Å and 2 Sn at 2.18 and 2.20 Å. A site of O is empty, and around it Sn–Sn is 3.74, 3.85, 3.89, 4.02, 4.16 and 4.33 Å, against 3.54 and 3.78 Å in the perfect sheet. Of the host's atoms, these have drawn apart: O–Sn from 2.22 to 2.68 Å and O–Sn from 2.22 to 2.90 Å. The sheet bends by 0.3 Å across the cell.", "transition": "(+2/0)", "above_the_valence_band_eV": {"HSE06": -1.02, "screened hybrid": -0.39, "r²SCAN+rVV10": -1.55}}]}, "formation_energy_eV_per_formula_unit": {"HSE06": -2.35, "r²SCAN+rVV10": -2.63, "rev-vdW-DF2": -2.62}}, "formation_energy_when_neutral_eV": {"from solid Bi (R-3m) and α-Sn": {"HSE06": 1.94, "r²SCAN+rVV10": 1.95, "rev-vdW-DF2": 1.94, "r²SCAN+rVV10 in VASP": 1.94}, "on the two limits": "They are lower bounds, since a guest's own compounds with the host's elements may form first, which can raise them by several eV.", "Sn-rich, with Bi from solid Bi (R-3m)": {"HSE06": 1.94, "r²SCAN+rVV10": 1.95, "rev-vdW-DF2": 1.94}, "O-rich, with Bi from solid Bi (R-3m)": {"HSE06": -0.41, "r²SCAN+rVV10": -0.69, "rev-vdW-DF2": -0.68}}, "charge_with_the_Fermi_level_at_mid_gap": {"HSE06": "+1", "screened hybrid": "+1", "r²SCAN+rVV10": "+1", "rev-vdW-DF2": "+1"}, "charges_stable_within_the_gap": {"HSE06": [1, 0, -1], "screened hybrid": [1, 0, -1, -2]}, "charge_transition_levels": [{"transition": "(+1/0)", "from_the_vacuum_eV": {"HSE06": -3.84, "screened hybrid": -4.0, "r²SCAN+rVV10": -4.02, "rev-vdW-DF2": -3.84, "r²SCAN+rVV10 with spin–orbit coupling": -4.26, "r²SCAN+rVV10 in VASP": -4.01}, "above_the_valence_band_eV": {"HSE06": 2.25, "screened hybrid": 3.05, "r²SCAN+rVV10": 1.83, "rev-vdW-DF2": 1.75, "r²SCAN+rVV10 with spin–orbit coupling": 1.6}, "below_the_conduction_band_eV": {"HSE06": 1.74, "screened hybrid": 2.57, "r²SCAN+rVV10": 1.58, "rev-vdW-DF2": 1.3, "r²SCAN+rVV10 with spin–orbit coupling": 1.8}}, {"transition": "(0/-1)", "from_the_vacuum_eV": {"HSE06": -3.6, "screened hybrid": -3.67, "r²SCAN+rVV10": -3.52, "rev-vdW-DF2": -3.48, "r²SCAN+rVV10 with spin–orbit coupling": -3.91, "r²SCAN+rVV10 in VASP": -3.51}, "above_the_valence_band_eV": {"HSE06": 2.5, "screened hybrid": 3.39, "r²SCAN+rVV10": 2.33, "rev-vdW-DF2": 2.11, "r²SCAN+rVV10 with spin–orbit coupling": 1.95}, "below_the_conduction_band_eV": {"HSE06": 1.49, "screened hybrid": 2.23, "r²SCAN+rVV10": 1.09, "rev-vdW-DF2": 0.94, "r²SCAN+rVV10 with spin–orbit coupling": 1.46}}, {"transition": "(-1/-2)", "caution": "Some of these results are doubtful; see the notes after them.", "from_the_vacuum_eV": {"HSE06": -2.43, "screened hybrid": -2.63, "r²SCAN+rVV10": -2.49, "rev-vdW-DF2": -2.29, "r²SCAN+rVV10 with spin–orbit coupling": -2.51, "r²SCAN+rVV10 in VASP": -2.48}, "above_the_valence_band_eV": {"HSE06": 3.67, "screened hybrid": 4.42, "r²SCAN+rVV10": 3.36, "rev-vdW-DF2": 3.29, "r²SCAN+rVV10 with spin–orbit coupling": 3.35}, "below_the_conduction_band_eV": {"HSE06": 0.32, "screened hybrid": 1.2, "r²SCAN+rVV10": 0.06, "rev-vdW-DF2": -0.24, "r²SCAN+rVV10 with spin–orbit coupling": 0.06}, "notes_on_the_results": {"caution": ["In HSE06 the perfect sheet's own level for trapped electrons is deeper than this one or within 0.2 eV of it, so in this step the defect holds them little better, if at all. At the charge -2 the same atoms were 0.2 eV lower as another defect, in r²SCAN+rVV10's rough search, which isn't counted."]}}], "agreement_of_the_methods": "HSE06, r²SCAN+rVV10 and rev-vdW-DF2 agree on the sign of the formation energy from the elements, and span 0.01 eV, or 1% of the largest. HSE06, screened hybrid, r²SCAN+rVV10 and rev-vdW-DF2 agree on its charge at mid-gap. From the vacuum, the 4 functionals' (+1/0) levels span 0.18 eV, or 5% of HSE06's gap. From the vacuum, the 4 functionals' (0/-1) levels span 0.19 eV, or 5% of HSE06's gap. From the vacuum, the 4 functionals' (-1/-2) levels span 0.34 eV, or 9% of HSE06's gap.", "states": [{"charge": 1, "method": "HSE06", "net_spin_μB": 0, "structure": "One Bi lies on a site of Sn, with 4 O at 2.13 (×2) and 2.21 (×2) Å.", "Bader_charges_e": ["Bi +1.85"], "one_electron_levels_in_the_gap_eV": {"HSE06": ["3.59: empty, 39% on Sn, 32% on O, 29% on Bi", "3.69: empty, 47% on Sn, 32% on O, 21% on Bi", "3.84: empty, 51% on Sn, 31% on O, 18% on Bi", "3.97: empty, 65% on Sn, 31% on O"], "r²SCAN+rVV10 with spin–orbit coupling": ["2.57 (×2): empty", "3.16 (×2): empty", "3.29 (×2): empty"]}, "charge_correction_eV": 0.78, "nearest_atoms": ["Bi 0.00 0.00 1.13", "O -1.75 0.13 -0.07", "O 1.74 -0.13 -0.09", "O -0.14 -1.97 0.16", "O 0.13 1.97 0.15"]}, {"charge": 0, "method": "HSE06", "net_spin_μB": 1, "structure": "One Bi lies 0.27 Å outwards and 0.15 Å sideways from a site of Sn, with 3 O at 2.22 (×2) and 2.26 Å. From it, that site's other neighbours are 1 O at 3.07 Å. The sheet bends by 0.2 Å across the cell.", "largest_moments_μB": ["Bi 0.61", "Sn 0.09"], "Bader_charges_e": ["Bi +1.28"], "one_electron_levels_in_the_gap_eV": {"HSE06": ["1.53: up, filled, 53% on Bi, 28% on O, 19% on Sn", "3.45: up, empty, 35% on Bi, 35% on Sn, 30% on O", "3.80: up, empty, 39% on Sn, 33% on Bi, 28% on O", "0.06: down, filled, 58% on Sn, 41% on O", "3.04: down, empty, 48% on Bi, 26% on O, 26% on Sn", "3.62: down, empty, 41% on Sn, 30% on O, 29% on Bi", "3.94: down, empty, 48% on Sn, 27% on O, 25% on Bi"], "r²SCAN+rVV10 with spin–orbit coupling": ["0.06: filled", "1.26: filled", "2.10: empty", "2.87: empty", "3.10: empty", "3.39: empty"]}, "nearest_atoms": ["Bi 0.00 0.00 1.36", "O 0.00 -1.81 0.02", "O 1.85 0.12 0.13", "O -1.85 0.11 0.13", "O -0.01 2.21 -0.77", "Sn -1.85 -1.83 -1.17", "Sn 1.86 -1.83 -1.17"], "next_states_found": [{"higher_by_eV": {"HSE06": 0.03}, "net_spin_μB": 1, "structure": "One Bi lies 0.41 Å outwards from a site of Sn, with 2 O at 2.11 Å. From it, that site's other neighbours are 2 O at 3.07 Å. The sheet bends by 0.2 Å across the cell."}]}, {"charge": -1, "method": "HSE06", "net_spin_μB": 0, "structure": "One Bi lies 0.66 Å outwards and 0.31 Å sideways from a site of Sn, with 2 O at 2.20 Å. From it, that site's other neighbours are 2 O at 3.58 Å. The sheet bends by 0.2 Å across the cell.", "Bader_charges_e": ["Bi +0.66"], "one_electron_levels_in_the_gap_eV": {"HSE06": ["0.08: filled, 59% on Sn, 41% on O", "0.12: filled, 58% on Sn, 40% on O", "1.74: filled, 63% on Bi, 19% on Sn, 18% on O", "3.31: empty, 44% on Bi, 31% on Sn, 25% on O", "3.93: empty, 56% on Sn, 24% on O, 20% on Bi"], "r²SCAN+rVV10 with spin–orbit coupling": ["0.04 (×2): filled", "0.12 (×2): filled", "0.16 (×2): filled", "1.46 (×2): filled", "2.83 (×2): empty"]}, "charge_correction_eV": 0.7, "nearest_atoms": ["Bi 0.00 0.00 1.77", "O 0.52 -1.51 0.24", "O -1.49 0.50 0.23", "O 2.60 0.42 -0.66", "O 0.43 2.59 -0.68", "Sn -1.44 -1.45 -1.04"], "next_states_found": [{"higher_by_eV": {"HSE06": 0.17}, "net_spin_μB": 0, "structure": "One O lies 0.79 Å along the normal and 0.76 Å sideways from a site of O, with 3 Sn at 2.09 (×2) and 2.14 Å. One Bi lies 0.36 Å outwards and 0.48 Å sideways from a site of Sn, with 2 O at 2.20 Å and 1 Sn at 3.23 Å. From it, that site's other neighbours are 1 O at 2.96 Å. Those two sites are 2.22 Å apart. The sheet bends by 0.3 Å across the cell."}, {"higher_by_eV": {"HSE06": 0.18}, "net_spin_μB": 2, "structure": "One Bi lies 0.77 Å outwards and 0.14 Å sideways from a site of Sn, with 1 O at 2.16 Å. From it, that site's other neighbours are 3 O at 2.97, 2.99 and 3.54 Å. The sheet bends by 0.2 Å across the cell."}]}, {"charge": -2, "method": "HSE06", "net_spin_μB": 1, "structure": "One Bi lies 0.97 Å outwards and 0.66 Å sideways from a site of Sn, with 1 O at 2.23 Å and 2 Sn at 3.22 and 3.38 Å. From it, that site's other neighbours are 3 O at 3.31 (×2) and 3.81 Å. Of the host's atoms, these have drawn apart: O–Sn from 2.22 to 2.82 Å. The sheet bends by 0.2 Å across the cell.", "largest_moments_μB": ["Bi 0.76", "Sn 0.08"], "Bader_charges_e": ["Bi +0.21"], "one_electron_levels_in_the_gap_eV": {"HSE06": ["0.08: up, filled, 63% on Sn, 37% on O", "0.17 (×2): up, filled, 60% on Sn, 39% on O", "0.25: up, filled, 60% on Sn, 40% on O", "1.17: up, filled, 64% on Bi, 19% on Sn, 17% on O", "1.45: up, filled, 51% on Bi, 31% on Sn, 18% on O", "3.52: up, empty, 46% on Bi, 34% on Sn, 20% on O", "0.09: down, filled, 63% on Sn, 37% on O", "0.16: down, filled, 61% on Sn, 39% on O", "0.19: down, filled, 60% on Sn, 39% on O", "0.27: down, filled, 60% on Sn, 40% on O", "1.64: down, filled, 50% on Bi, 32% on Sn, 18% on O", "2.87: down, empty, 60% on Bi, 23% on Sn, 17% on O", "3.69: down, empty, 46% on Sn, 36% on Bi, 19% on O"], "r²SCAN+rVV10 with spin–orbit coupling": ["0.06 (×4): filled", "0.13 (×4): filled", "0.23 (×2): filled", "0.29 (×2): filled", "1.02: filled", "1.39: filled", "1.98: filled", "2.59: empty", "3.31: empty"]}, "charge_correction_eV": 2.89, "nearest_atoms": ["Bi 0.23 0.24 2.05", "O 1.48 0.05 0.22", "O -0.41 -2.19 -0.11", "O -2.50 -0.08 -0.59", "O -0.44 2.13 -0.58", "Sn -0.31 3.29 1.17", "Sn 1.45 -1.86 -1.07", "Sn 3.51 -0.09 1.28"], "next_states_found": [{"higher_by_eV": {"HSE06": 0.03}, "net_spin_μB": 1, "structure": "One Bi lies 1.03 Å outwards and 0.93 Å sideways from a site of Sn, with 1 O at 2.25 Å and 1 Sn at 3.22 Å. From it, that site's other neighbours are 3 O at 3.46 (×2) and 4.02 Å."}, {"higher_by_eV": {"HSE06": 0.04}, "net_spin_μB": 3, "structure": "One Bi lies 1.96 Å outwards and 0.80 Å sideways from a site of Sn, with 1 Sn at 3.66 Å. From it, that site's other neighbours are 4 O at 3.48, 4.12 (×2) and 4.32 Å. The sheet bends by 0.2 Å across the cell."}]}], "lowest_neutral_shapes_of_the_search": [{"method": "r²SCAN+rVV10, roughly, in the small cell", "above_the_lowest_eV": 0.0, "net_spin_μB": 1, "structure": "One Bi lies 0.28 Å outwards and 0.13 Å sideways from a site of Sn, with 3 O at 2.23 (×2) and 2.27 Å. From it, that site's other neighbours are 1 O at 3.09 Å. The sheet bends by 0.2 Å across the cell."}, {"method": "r²SCAN+rVV10, roughly, in the small cell", "above_the_lowest_eV": 0.08, "net_spin_μB": 1, "structure": "One Bi lies 0.37 Å outwards and 0.05 Å sideways from a site of Sn, with 2 O at 2.13 and 2.15 Å. From it, that site's other neighbours are 2 O at 2.80 and 3.10 Å. The sheet bends by 0.2 Å across the cell."}], "run_times": ["r²SCAN+rVV10 single point in our DFT code (64 atoms): 26 s on 4 vCPUs (AMD EPYC).", "r²SCAN+rVV10 rough relaxations of the search, up to eight in turn, in our DFT code, 19 runs (64 atoms): 182 to 3,435 s each on 4 vCPUs (AMD EPYC 9755).", "relaxations with a learned potential, and not DFT (64 atoms): 12 s on one shared H100.", "r²SCAN+rVV10 single point in our DFT code, 6 runs (100 atoms): 32 to 167 s each on 16 vCPUs (AMD EPYC, AMD EPYC 9755).", "r²SCAN+rVV10 relaxation in our DFT code, 11 runs (100 atoms): 153 to 479 s each on 16 vCPUs (AMD EPYC 9755).", "HSE06 single point in our DFT code (100 atoms): 16 s on one H200.", "HSE06 relaxation in our DFT code, 16 runs (100 atoms): 12 to 73 s each on one H100.", "HSE06 search for a lower electronic state in our DFT code, 6 runs (100 atoms): 31 to 46 s each on one H100.", "r²SCAN+rVV10 search for a lower electronic state in our DFT code, 6 runs (100 atoms): 256 to 380 s each on 16 vCPUs (AMD EPYC 9755, Intel Xeon 6975P-C).", "screened hybrid single point in our DFT code (100 atoms): 31 s on one H200.", "screened hybrid single point with a search for a lower electronic state in our DFT code, 4 runs (100 atoms): 45 to 115 s each on one H100.", "rev-vdW-DF2 single point in our DFT code (100 atoms): 28 s on 16 vCPUs (AMD EPYC).", "rev-vdW-DF2 relaxation with a search for a lower electronic state in our DFT code, 4 runs (100 atoms): 85 to 436 s each on 16 vCPUs (AMD EPYC 9755, Intel Xeon 6975P-C).", "r²SCAN+rVV10 spin–orbit single point in our DFT code (100 atoms): 14 s on one H100.", "r²SCAN+rVV10 spin–orbit single point with a search for a lower electronic state in our DFT code, 4 runs (100 atoms): 11 to 33 s each on one H100."]}